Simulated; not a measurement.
{"step": "MoH2(EtCp)* → MoH(EtCp)* + H*", "abbreviations": {"EtCp": "ethylcyclopentadienyl, C7H9"}, "face": "Mo(110)", "about": "Part of a network of reactions for the thermal atomic layer deposition of Mo on itself. The slab was cut from the crystal at rev-vdW-DF2's lattice (a = 3.149 Å), and is 6.7 Å thick, with its lowest 50% of atoms held. In rev-vdW-DF2's tests of this slab with Cl, CO and an adatom, a finer k-mesh than the energies' moved an energy of adsorption by up to 0.03 eV (1.5%), a wider cell (where the site was the same) by 0.02 eV (0.8%), and more held layers by 0.02 eV (0.9%), where the percentages are of those energies' mean size. ", "method": "Plane-wave PAW DFT in our DFT code. rev-vdW-DF2 made the structures and vibrations, from starts that learned potentials proposed, and r²SCAN+rVV10, optB88-vdW and RPBE are single points on those structures. optB88-vdW is close kin to rev-vdW-DF2, so their agreement shows little, and RPBE has no dispersion, so it binds large fragments too weakly. A star marks what is adsorbed. Each fragment is alone in its cell on a clean face, where a film that grows is crowded and rough. Energies are electronic, with no zero-point energy unless they say so. The slab is Mo64, with its lowest 32 atoms held, in a cell of 1.12 nm² by 25 Å, with a dipole correction. Its k-mesh is 2×2 shifted for structures and 3×3 for energies, which are extrapolated from a Gaussian smearing of 0.2 eV. Each energy had a search for lower electronic states. rev-vdW-DF2's also tested for a magnet, and the other methods have spin only where it found one. Wavenumbers are with the slab held still, so by the reduced mass the stretch of a bond to one of its atoms is too low, by up to about half where that atom is much the lighter. Reactants and products are each at their lowest found, and apart, from runs that aren't among those timed here. Atoms count as bonded within 1.22 times the sum of their covalent radii plus 0.1 Å, and hollows of different stacking aren't told apart.", "search": "The learned potential PET-MAD began 18 scans and 40 guesses with the bonds half made, and refined the lowest, which it also tried at 24 other places. Another learned potential climbed from 32 copies of the lowest tops. DFT tried 4 of the lowest paths, and a lower one may exist. Moves between sites and conformers are taken to be faster than the step. One calculator jumped between all these structures, which is the likely cause of any warning on its trajectory's energy.", "known_errors": ["Against 15 barriers of small molecules on Ru, Rh, Ir and NiAl, derived from measurements (three are those of functionals that match molecular beams, one of them RPBE), the mean absolute error was 0.41 eV (46% of the mean size) in rev-vdW-DF2, 0.50 (55%) in r²SCAN+rVV10, 0.35 (39%) in optB88-vdW and 0.16 (18%) in RPBE. On average rev-vdW-DF2 put the 7 from the gas 0.56 eV (77%) too low, the 5 splittings on the surface 0.29 eV (31%) too low and the 3 recombinations 0.28 eV (22%) too high. In rev-vdW-DF2, 29 differences between them of over 0.2 eV (0.87 on average) were 58% off, and 86% had the right sign. So rev-vdW-DF2 missed our pass mark (0.2 eV and 25%, with differences under 50% off and 85% right in sign). RPBE met it. Trends between faces are barely tested. No measured case had a halogen, a precursor or a large ligand, or was on Mo or a silicide.", "In all 26 whole reactions that were checked against tabulated enthalpies (of metal halides, carbonyls and RuO₄), all four methods put the way from the gaseous precursor to the film too far uphill, by a mean 1.6 to 1.9 eV a molecule (47% to 57% of the mean size). Their spread doesn't show this error, and how it's shared among the steps is unknown.", "A random 162 steps were searched again on PET-MAD alone, about three times as hard and from another seed. In rev-vdW-DF2 its top was over 0.1 eV lower (about 14% of a typical barrier) in 24, and that much higher in 11. Only 10 of the lower ones were converged saddles that lead to the products, and those were at most 0.5 eV lower.", "As a test of the program alone, VASP made r²SCAN+rVV10 single points on the same structures for 1099 steps of smaller fragments without spin. Its barriers differed from our DFT code's by a mean 0.004 eV (0.6% of their mean size), and by at most 0.03."], "outcome": "The top is a saddle that was converged on DFT's forces, with a negative curvature along its mode. DFT relaxations from its two sides gave the structures before and after it. Those could stop at 0.05 eV/Å, so either may be a shelf and no true minimum.", "top_above_the_reactants_eV": {"rev-vdW-DF2": 0.28, "r²SCAN+rVV10": 0.33, "optB88-vdW": 0.27, "RPBE": 0.41, "range": "0.14 eV, 43% of their mean size (0.06 eV without RPBE)"}, "reaction_energy_eV": {"rev-vdW-DF2": -0.13, "r²SCAN+rVV10": -0.13, "optB88-vdW": 0.04, "RPBE": 0.63, "range": "0.76 eV, 327% of their mean size (0.17 eV without RPBE)", "signs": "differ"}, "rates": {"about": "By transition-state theory, at kT/h over the highest in free energy of the top and the two sides, with no tunnelling, diffusion or count of equivalent paths. Where two fragments meet, a constant is per site, and is to be multiplied by both coverages. The adsorbate's atoms vibrate harmonically on a rigid slab, with imaginary modes and those under 50 cm⁻¹ raised to that, which understates the entropy of what is loosely bound.", "°C": [200, 300, 400], "forward": {"rev-vdW-DF2_zero_point_change_to_the_top_eV": -0.05, "rev-vdW-DF2_prefactor_over_the_top_at_300_°C_per_s": "1.0e+13", "log10_rate_constant_per_s": {"rev-vdW-DF2": [10.5, 11.0, 11.3], "r²SCAN+rVV10": [10.0, 10.5, 11.0], "optB88-vdW": [10.6, 11.1, 11.4], "RPBE": [6.9, 7.9, 8.6], "range": [3.7, 3.2, 2.8], "range_without_RPBE": [0.6, 0.6, 0.4]}}, "backward": {"rev-vdW-DF2_zero_point_change_to_the_top_eV": 0.11, "rev-vdW-DF2_prefactor_over_the_top_at_300_°C_per_s": "1.1e+14", "log10_rate_constant_per_s": {"rev-vdW-DF2": [8.5, 9.5, 10.2], "r²SCAN+rVV10": [7.9, 9.0, 9.7], "optB88-vdW": [10.3, 11.0, 11.5], "RPBE": [13.0, 13.1, 13.1], "range": [5.1, 4.1, 3.4], "range_without_RPBE": [2.4, 2.0, 1.8]}}}, "in_rev-vdW-DF2": {"apart": {"MoH2(EtCp)*": "Mo to 4 Mo; H to 2 Mo (×2)", "MoH(EtCp)*": "Mo to 4 Mo; C to 1 Mo (×2); C to 3 Mo (×2); C to 2 Mo; H to 1 Mo", "H*": "H to 3 Mo"}, "along_the_path": {"before": {"eV_against_the_top_on_the_structures_mesh": -0.09, "parting_Mo1–H19_Å": 1.95, "bonded": "Mo to 4 Mo; H to 1 Mo (×2)"}, "top": {"eV_against_the_top_on_the_structures_mesh": 0.0, "parting_Mo1–H19_Å": 2.56, "bonded": "Mo to 4 Mo; H to 1 Mo; H to 2 Mo"}, "after": {"eV_against_the_top_on_the_structures_mesh": -0.19, "parting_Mo1–H19_Å": 3.4, "bonded": "Mo to 4 Mo; H to 1 Mo; H to 3 Mo"}}, "at_the_top": {"bonds_to_the_slab_Å": {"Mo1–Mo(s)": [2.52, 2.6, 2.82, 3.0], "H18–Mo(s)": [1.9], "H19–Mo(s)": [1.88, 1.97]}, "own_bonds_Å": {"C2–C6": 1.52, "Mo1–C9": 2.38, "C6–C9": 1.5, "Mo1–C10": 2.33, "C9–C10": 1.44, "Mo1–C12": 2.35, "C10–C12": 1.44, "Mo1–C14": 2.36, "C12–C14": 1.42, "Mo1–C16": 2.37, "C9–C16": 1.43, "C14–C16": 1.43, "Mo1–H18": 1.84}, "bader_charge_e": -0.62, "bader_charges_e": {"Mo1": 0.63, "C2": 0.03, "C6": 0.06, "C9": -0.1, "C10": -0.21, "C12": -0.13, "C14": -0.12, "C16": -0.14}, "work_function_eV": {"clean": 4.84, "with_it": 4.04}, "d_band_centre_of_the_bonded_atoms_when_clean_eV": -0.21, "largest_move_of_a_slab_atom_Å": 0.12, "wavenumbers_cm-1": "341i 45 53 59 78 91 121 157 170 223 251 301 331 346 419 422 567 575 616 744 770 791 815 846 865 895 913 965 986 1018 1044 1047 1050 1160 1187 1214 1224 1287 1320 1332 1356 1364 1371 1379 1386 1440 1445 1453 2764 2895 2911 2939 3001 3014 3129 3137 3147", "structure_Å": "Mo1 0.00 0.00 1.98; C2 1.12 3.43 3.93; H3 1.31 4.51 3.86; H4 1.83 2.92 3.27; H5 1.33 3.12 4.97; C6 -0.32 3.11 3.54; H7 -0.54 3.53 2.53; H8 -1.02 3.64 4.21; C9 -0.68 1.66 3.54; C10 -1.84 1.08 2.92; H11 -2.64 1.65 2.41; C12 -1.92 -0.31 3.29; H13 -2.71 -1.00 3.03; C14 -0.79 -0.59 4.12; H15 -0.53 -1.57 4.53; C16 -0.03 0.61 4.26; H17 0.90 0.70 4.82; H18 1.37 -1.24 1.98; H19 2.03 1.45 1.40; Mo(s) 1.63 -1.34 0.10; Mo(s) 0.75 1.40 0.02; Mo(s) -1.14 -1.31 0.05; Mo(s) -1.98 1.27 0.10; Mo(s) 3.45 1.26 0.05"}}, "notes": ["In RPBE the top lies below the reactants or the products, so the barrier is only the rise to the higher of those."], "notes_on_the_results": {"doubts": ["MoH(EtCp)* has a ring that lies on the slab, and holds its Mo by only one carbon, so it's well on the way to splitting."]}, "run_times": ["a search for a fragment's poses with the learned potential PET-MAD (83 atoms): 532 s on 16 vCPUs (AMD EPYC).", "a search for a step's saddles with the learned potential PET-MAD (83 atoms): 491 s on 16 vCPUs (Intel Xeon).", "rev-vdW-DF2 search for a saddle and its ends in our DFT code, with the learned potential PET-MAD choosing the steps, 2 runs (83 atoms): 448 to 1,052 s each on 16 vCPUs (AMD EPYC).", "rev-vdW-DF2 relaxation of a slab in our DFT code (64 atoms): 29 s on 16 vCPUs (AMD EPYC).", "rev-vdW-DF2 single point on a slab in our DFT code, with a search for lower electronic states, 3 runs (64 to 83 atoms): 20 to 371 s each on 16 vCPUs (AMD EPYC).", "r²SCAN+rVV10 single point on a slab in our DFT code, with a search for lower electronic states, 2 runs (64 to 83 atoms): 166 to 262 s each on 16 vCPUs (AMD EPYC, Intel Xeon).", "optB88-vdW single point on a slab in our DFT code, with a search for lower electronic states, 2 runs (64 to 83 atoms): 41 to 87 s each on 16 vCPUs (AMD EPYC).", "RPBE single point on a slab in our DFT code, with a search for lower electronic states, 2 runs (64 to 83 atoms): 45 to 55 s each on 16 vCPUs (AMD EPYC).", "searches for saddles and their ends with a learned potential, and not DFT (83 atoms): 16 s on one shared H100.", "rev-vdW-DF2 force constants of an adsorbate by finite differences in our DFT code, 4 runs (83 atoms): 661 to 2,035 s each on 16 vCPUs (AMD EPYC, Intel Xeon)."]}